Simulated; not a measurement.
{"formula": "Pt12AlSn3", "space_group": "P4/mmm", "property": "optical response and colour of a metal", "method": {"name": "r²SCAN", "program": "dft", "known_error": "In our tests on 21 metals, its reflectance near 633 nm missed the measured one by 4 percentage points in the median, but by 19 to 28 in copper, TiN and AuAl₂, and in an earlier test by 38 in VN."}, "notes": ["The spectrum is that of independent particles, without local fields or spin–orbit coupling. The free electrons' damping isn't calculated, but taken as 0.1 eV. The transitions between bands are smeared by 0.1 eV, and their lifetimes, which would smooth peaks and dips, are left out.", "A reflectance is a flat surface's at normal incidence, and the colour is that of its mirror reflection in daylight. They and ε are means over polarisations. The film is free-standing and has that mean ε, and the sunlight is AM1.5G. The sphere is far smaller than the wavelength, and a value for a range is a mean over photon energy.", "The lowest plasmon is taken as the first energy at which ε₁ rises through zero with an ε₂ under 2, or under 5 if that zero is sharp. The strongest peak of energy loss can lie far higher. Over 8 eV ε₁ often grazes zero, so the plasmon can be many eV wide, and another zero could have counted. Its energy hasn't been tested against measurement."], "values": {"unscreened_plasma_energy_of_free_electrons_eV": 2.08, "least_unscreened_plasma_energy_over_polarisations_eV": 1.33, "polarisation_of_plasmon_and_onset": "across c", "lowest_plasmon_eV": 22.53, "interband_onset_eV": null, "reflectance_percent": {"450 nm": 61, "550 nm": 62, "633 nm": 62, "650 nm": 61}, "permittivity_at_633_nm": {"ε1": 13, "ε2": 42}, "interband_ε2": {"0.5 eV": 17, "0.75 eV": 13, "1 eV": 21, "1.25 eV": 32, "1.5 eV": 34, "2 eV": 42, "3 eV": 17, "5 eV": 8.0}, "colour_CIELAB": {"L*": 83, "a*": -2, "b*": 1, "C*": 2}, "sunlight_absorbed_by_an_opaque_piece_percent": 41, "daylight_through_a_10_nm_film_percent": 10, "width_of_hyperbolic_range_eV": 0.0, "absorption_of_a_small_sphere_in_water_um2_per_um3": {"400 to 700 nm": 9.7, "700 to 1350 nm": 2.1}, "mean_interband_ε2_from_800_to_2500_nm": 23}, "structure": {"cell": {"a": 3.991, "c": 15.978}, "sites": [["Pt", "1a", 0, 0, 0], ["Pt", "1b", 0, 0, 0.5], ["Pt", "2g", 0, 0, 0.2461], ["Pt", "4i", 0, 0.5, 0.1172], ["Pt", "4i", 0, 0.5, 0.3728], ["Al", "1c", 0.5, 0.5, 0], ["Sn", "1d", 0.5, 0.5, 0.5], ["Sn", "2h", 0.5, 0.5, 0.2439]], "relaxed_in": "r²SCAN", "starting_structure": "a calculated one from the Alexandria database"}, "ground_state": {"method": "r²SCAN", "program": "dft", "energy_above_hull_meV_per_atom": 0, "magnetic_order": "none"}, "notes_on_the_results": {"notes": ["The free electrons' plasma energy is 2.08 eV (2.4 across c and 1.3 along c). The plasmon is given for light polarised across c, where the crystal conducts best. That polarisation's ε₁ first rises through zero at 0.37 eV, but with an ε₂ of 30 that is too damped to count as a plasmon. The lowest zero that is sharp, or has little loss, is the plasmon at 22.53 eV.", "Up to 8 eV, the mean ε₂ of the transitions between bands has a local peak of 42 at 2.0 eV. For light polarised across c, the ε₂ of the transitions between bands is already over 1 at 0.3 eV, the lowest energy that is looked at, so no onset is given. A clear window, in which it stays under 1 just above the plasmon, is looked for only where the plasmon lies under 5 eV.", "The absorption of a small sphere of it in water has no strong, clear peak between 0.5 and 5 eV, but rises to 60 μm² per μm³ by 5 eV. The sphere's plasmon needs ε₁ near −3.5 and a small ε₂.", "From 5.46 eV to 5.61 eV, ε₁ is negative for one polarisation and positive for another, and that is the widest of several such stretches. But to count as hyperbolic it has to be larger in size than ε₂ in both, and no such range is 0.05 eV wide. Within that stretch it comes nearest at 5.51 eV, where ε is −0.23 + 7.0i across c and 0.22 + 6.5i along c.", "The remaining notes are on the crystal's structure and ground state.", "Spin–orbit coupling takes the ground state's density of states at the Fermi level from 0.34 to 0.42 per eV per atom."]}, "run_times": {"this_property": ["r²SCAN single point with independent-particle optics (16 atoms, 256 k-points, 128-point k-mesh for the optics, 270 bands, k·p interpolation between the k-points): 3.6 min on 4 vCPUs (AMD EPYC)."]}}